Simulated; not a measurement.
{"formula": "C9H17B10NO", "space_group": "P-1", "property": "refractive index and optical absorption", "method": {"name": "r²SCAN+rVV10 by independent particles, moved to HSE06's gap, without excitons, local fields, phonons or spin–orbit coupling", "program": "dft", "known_error": "In our tests on three crystals of molecules or rare-gas atoms the refractive index was 6 to 9% too high, partly because their relaxed cells are denser than the measured ones."}, "notes": ["The onsets rest on HSE06's gap, which is too narrow in such crystals, and leave out excitons, which lower a real edge and so take back much of that error, or reverse it. In our two tests, that gap lay 0.3 and 0.4 eV above the measured edge of absorption.", "The remaining notes are on the crystal's structure and ground state.", "In a crystal of molecules, the gap in r²SCAN+rVV10 was typically 35 to 45% narrower than by G₀W₀ in our tests."], "structure": {"cell": {"a": 6.942, "b": 9.495, "c": 12.169, "alpha": 104.86, "beta": 105.31, "gamma": 104.8}, "sites": [["C", "2i", 0.0296, 0.4778, 0.2614], ["C", "2i", 0.0415, 0.3943, 0.6764], ["C", "2i", 0.1383, 0.3978, 0.3514], ["C", "2i", 0.2134, 0.1382, 0.6067], ["C", "2i", 0.2355, 0.2205, 0.7247], ["C", "2i", 0.328, 0.0393, 0.5891], ["C", "2i", 0.3698, 0.2021, 0.8236], ["C", "2i", 0.4648, 0.0223, 0.6871], ["C", "2i", 0.4842, 0.1037, 0.8045], ["H", "2i", 0.0579, 0.1213, 0.3358], ["H", "2i", 0.0521, 0.2439, 0.9626], ["H", "2i", 0.1367, 0.3642, 0.8378], ["H", "2i", 0.1085, 0.1516, 0.5303], ["H", "2i", 0.1461, 0.4436, 0.4442], ["H", "2i", 0.1536, 0.5907, 0.1194], ["H", "2i", 0.2161, 0.952, 0.9324], ["H", "2i", 0.2677, 0.6378, 0.937], ["H", "2i", 0.2564, 0.7157, 0.7122], ["H", "2i", 0.2605, 0.0972, 0.1345], ["H", "2i", 0.3085, 0.9744, 0.497], ["H", "2i", 0.3846, 0.2651, 0.9152], ["H", "2i", 0.4082, 0.6449, 0.3757], ["H", "2i", 0.4117, 0.9097, 0.1181], ["H", "2i", 0.4816, 0.3516, 0.393], ["H", "2i", 0.4464, 0.0552, 0.3274], ["H", "2i", 0.4911, 0.4311, 0.1606], ["B", "2i", 0.0804, 0.8306, 0.8719], ["B", "2i", 0.0783, 0.2058, 0.28], ["B", "2i", 0.078, 0.2856, 0.068], ["B", "2i", 0.1131, 0.6542, 0.8804], ["B", "2i", 0.1154, 0.7054, 0.7499], ["B", "2i", 0.1404, 0.4835, 0.1531], ["B", "2i", 0.1972, 0.1992, 0.1674], ["B", "2i", 0.2999, 0.5201, 0.3051], ["B", "2i", 0.3323, 0.3438, 0.3139], ["B", "2i", 0.3334, 0.3939, 0.1829], ["O", "2i", 0.0202, 0.3644, 0.5694], ["N", "2i", 0.1276, 0.3251, 0.7504]], "relaxed_in": "r²SCAN+rVV10", "starting_structure": "a measured one from the Crystallography Open Database"}, "values": {"refractive_index_at_long_wavelengths": 1.78, "electronic_permittivity": 3.16, "refractive_index_at_589_nm": 1.82, "refractive_index_at_589_nm_by_polarisation": {"at 49° from a": 1.68, "at 22° from c": 1.84, "at 34° from b": 1.92}, "birefringence_at_long_wavelengths": 0.208, "birefringence_at_589_nm": 0.242, "abbe_number": 28, "onset_of_direct_absorption_at_1_per_μm_eV": 4.62, "onset_above_band_gap_eV": 0.0, "onset_of_direct_absorption_at_10_per_μm_eV": 4.65, "direct_absorption_at_589_nm_per_μm": 0, "efficiency_of_an_ideal_solar_cell_0.5_μm_thick_by_direct_absorption_percent": 0.0}, "ground_state": {"method": "r²SCAN+rVV10", "program": "dft", "energy_above_hull_meV_per_atom": 239, "magnetic_order": "none"}, "notes_on_the_results": {"notes": ["Every transition is moved up by 0.77 eV, which makes the least direct gap 4.62 eV, as in HSE06. That is also its band gap.", "The transition across r²SCAN+rVV10's least direct gap, at Γ, is allowed: its Kane energy 2|p|²/m is 1.44 eV, as a mean over polarisations. That is summed over the 2 transitions within about 0.03 eV of the lowest. Another strong transition lies only 0.08 eV higher, and isn't counted.", "Some polarisation reaches 1 per μm at 4.62 eV, and at 5.72 eV all of them do, a spread of 1.09 eV. The first polarisation lies at 28° from b and the last at 56° from a, 87° apart. In between, the strongest absorption falls back to 0.00 per μm, at 4.96 eV.", "Up to 12 eV, the mean ε₂, smoothed by 0.1 eV, has 5 peaks, of which the lowest in energy and the most prominent are 3.6 at 4.7 eV, 1.5 at 5.5 eV, 2.2 at 6.0 eV and 3.7 at 8.5 eV.", "The remaining notes are on the crystal's structure and ground state.", "Its volume ends 7% smaller than in the measured structure from which it began. The calculation leaves out thermal and zero-point expansion."]}, "run_times": {"this_property": ["HSE06 single point with band energies (76 atoms, 12 k-points, bands at 7 k-points): 67 s on 32 vCPUs (Intel Xeon).", "r²SCAN+rVV10 single point with independent-particle optics (76 atoms, 36 k-points, 269 bands, k·p interpolation between the k-points): 2.1 min on 16 vCPUs (Intel Xeon).", "r²SCAN+rVV10 single point with independent-particle optics (76 atoms, 36 k-points, 1 k-point for the optics, 112 empty bands): 55 s on 16 vCPUs (AMD EPYC).", "Together these used 84 vCPU-minutes."]}}